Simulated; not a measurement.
{"formula": "Ag3HfF9", "space_group": "Cc", "property": "electric field gradients and quadrupole couplings", "method": {"name": "r²SCAN", "program": "dft", "known_error": "In our tests on 74 crystals, none a known magnet or with a U, 83 quadrupole couplings lay typically 10% from the measured ones, but small ones can be far off, and in four salts with nearly degenerate d orbitals Fe's Mössbauer splittings were mostly 1.6 to 3 times too large."}, "notes": ["The gradients are for atoms at rest. Vzz is the tensor's principal value of largest size. A coupling is the size of eQVzz/h, for the isotope's tabulated quadrupole moment Q (Stone, IAEA, INDC(NDS)-0833, 2021). A site's number counts its element's sites in the structure's order.", "Spin–orbit coupling is left out, which can move the gradients at and beside Hf. In our tests it moved some heavy elements' by next to nothing, and Bi's in Bi₂Se₃ by over half.", "The gradients are those of the magnetic state, whose order, uneven filling of the orbitals or slight distortion can give a site a gradient or an asymmetry that the structure's symmetry forbids. Where it makes a site's atoms differ, the largest is given. An NQR line leaves out the hyperfine field of that order, which would split it.", "The remaining notes are on the crystal's structure and ground state.", "r²SCAN can choose the wrong magnetic order, or give one to a crystal that really has none."], "caution": "Some of these results are doubtful; see the notes after them.", "values": {"sites": {"Ag1": {"Vzz_1e21_V_per_m2": 4.84, "asymmetry": 0.84}, "Ag2": {"Vzz_1e21_V_per_m2": -9.82, "asymmetry": 0.65}, "Ag3": {"Vzz_1e21_V_per_m2": -14.9, "asymmetry": 0.61}, "Hf": {"Vzz_1e21_V_per_m2": 9.22, "asymmetry": 0.22, "Vzz_axis": "at 62° to its shortest bond (to F)", "isotope": "177Hf", "quadrupole_coupling_size_MHz": 752, "highest_NQR_line_MHz": 160}, "F1": {"Vzz_1e21_V_per_m2": -10.8, "asymmetry": 0.83}, "F2": {"Vzz_1e21_V_per_m2": 8.26, "asymmetry": 0.9}, "F3": {"Vzz_1e21_V_per_m2": 8.3, "asymmetry": 0.75}, "F4": {"Vzz_1e21_V_per_m2": 9.54, "asymmetry": 0.49}, "F5": {"Vzz_1e21_V_per_m2": 4.68, "asymmetry": 0.42}, "F6": {"Vzz_1e21_V_per_m2": 6.51, "asymmetry": 0.18}, "F7": {"Vzz_1e21_V_per_m2": 14.8, "asymmetry": 0.41}, "F8": {"Vzz_1e21_V_per_m2": -5.04, "asymmetry": 0.99}, "F9": {"Vzz_1e21_V_per_m2": -15.4, "asymmetry": 0.13}}}, "structure": {"cell": {"a": 13.188, "b": 5.406, "c": 10.708, "beta": 109.9}, "sites": [["Ag", "4a", 0, 0.0096, 0], ["Ag", "4a", 0.0125, 0.4946, 0.263], ["Ag", "4a", 0.3043, -0.0379, 0.9029], ["Hf", "4a", 0.2233, 0.5031, 0.113], ["F", "4a", 0.0775, 0.6685, 0.1334], ["F", "4a", 0.1064, 0.3201, -0.058], ["F", "4a", 0.1809, 0.2293, 0.46], ["F", "4a", 0.2639, 0.1873, 0.7164], ["F", "4a", 0.154, 0.2414, 0.1895], ["F", "4a", 0.354, 0.3709, 0.2633], ["F", "4a", 0.4126, 0.1796, 0.5902], ["F", "4a", 0.3137, 0.3758, 0.011], ["F", "4a", 0.4434, 0.1555, 0.8915]], "relaxed_in": "r²SCAN", "starting_structure": "a calculated one from the Alexandria database"}, "ground_state": {"method": "r²SCAN", "program": "dft", "energy_above_hull_meV_per_atom": 56, "magnetic_order": "antiferromagnetic"}, "notes_on_the_results": {"notes": ["Where the asymmetry is near 1, Vzz's sign and axis say little.", "The remaining notes are on the crystal's structure and ground state.", "The crystal's relaxation moved far from the starting structure.", "Against the structure on which the magnetic orders were first compared, the lowest one's relaxation strains the crystal by up to 1.2% and shifts atoms by up to 0.13 Å.", "Without a U, the gap in r²SCAN of a compound with moments on an open d shell can be several times too narrow."]}, "run_times": {"this_property": ["r²SCAN single point with electric field gradients (26 atoms, 120 k-points, spin-polarised): 2.6 min on 16 vCPUs (AMD EPYC)."]}}